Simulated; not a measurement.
{"formula": "Sr2AgAu", "space_group": "Pmc2_1", "property": "relaxed structure and formation energy", "method": {"name": "r²SCAN", "program": "dft", "known_error": "On alloys and other crystals with few anions or none in our tests, it missed measured formation enthalpies by 0.05 eV per atom and volumes by 1.5% on average. Its competing phases and elements may have used any of our builds. Put on one zero, their energies agreed within 0.13 meV per atom in nine of ten, but about one magnetic run in fifty ended in another state."}, "notes": ["A learned potential took the relaxation's first steps, and DFT finished it. No distortion of lower symmetry was looked for, except any that an order of spins or orbitals brings, so the crystal may be unstable against one.", "The values with spin–orbit coupling rest on a further run, with no atom moved. All the others leave it out.", "The hull is built from a list of measured and predicted phases of these elements, in the same method. Most of those were relaxed by a learned potential and then loosely by DFT, which in a few left the potential's cell as it was.", "In our tests the cohesive energies of 22 transition metals missed by 0.4 eV per atom on average, and a compound carries its elements' errors in proportion.", "The states at the Fermi level are averaged over about 0.1 eV.", "A label such as Sr1 counts that element's sites, in the structure's order.", "The formation energy is relative to fcc Sr (ferromagnetic in r²SCAN, unlike the real metal; the moments lower that metal by about 8 meV per Sr atom), fcc Ag and fcc Au."], "caution": "Some of these results are doubtful; see the notes after them.", "structure": {"cell": {"a": 4.732, "b": 6.273, "c": 8.176}, "sites": [["Sr", "2a", 0, 0.1128, 0], ["Sr", "2b", 0.5, 0.377, 0.3622], ["Ag", "2a", 0, 0.377, 0.6479], ["Au", "2b", 0.5, 0.1249, 0.7185]], "relaxed_in": "r²SCAN", "before_relaxation": {"source": "a calculated one from the Open Quantum Materials Database", "space_group": "Pmc2_1", "cell": {"a": 4.795, "b": 6.29, "c": 8.139}, "sites": [["Sr", "2a", 0, 0.1123, 0], ["Sr", "2b", 0.5, 0.3782, 0.362], ["Ag", "2a", 0, 0.3782, 0.6464], ["Au", "2b", 0.5, 0.1224, 0.7194]]}}, "values": {"formation_energy_eV_per_atom": -0.56, "energy_above_hull_meV_per_atom": 0, "cohesive_energy_eV_per_atom": 3.03, "band_gap_eV": 0.0, "states_at_fermi_level_per_eV_per_atom": 0.5, "unenhanced_sommerfeld_coefficient_mJ_per_K2_per_mol_of_atoms": 1.18, "density_g_per_cm3": 6.57, "volume_Å3_per_atom": 30.34, "magnetic_order": "none", "formation_energy_with_spin_orbit_eV_per_atom": -0.561, "band_gap_with_spin_orbit_eV": 0.0, "states_at_fermi_level_with_spin_orbit_per_eV_per_atom": 0.49, "dimensions_of_bonding": 3, "is_polar": true, "nearest_neighbours_Å": {"Ag–Au": 2.9, "Sr–Au": 3.3}, "neighbours": {"Sr1": "4 Au (2 at 3.30 and 2 at 3.32 Å), 3 Ag (1 at 3.30, 1 at 3.32 and 1 at 3.42 Å) and 6 Sr (2 at 4.04 and 4 at 4.14 Å)", "Sr2": "3 Au (1 at 3.31, 1 at 3.34 and 1 at 3.36 Å), 4 Ag (2 at 3.32 and 2 at 3.33 Å) and 6 Sr (2 at 4.04 and 4 at 4.14 Å)", "Ag": "2 Au at 2.90 Å (109° apart) and 7 Sr at 3.30 to 3.42 Å", "Au": "2 Ag at 2.90 Å (109° apart) and 7 Sr at 3.30 to 3.36 Å"}, "lowest_mixture_of_other_formulas": [{"formula": "Sr4Ag3Au", "space_group": "Pmm2", "share_of_atoms": 0.667, "formation_energy_eV_per_atom": -0.423, "structure_is_from": "OQMD"}, {"formula": "SrAu", "space_group": "P2_1/m", "share_of_atoms": 0.333, "formation_energy_eV_per_atom": -0.822, "structure_is_from": "the Materials Project"}], "energy_above_that_mixture_meV_per_atom": -4}, "notes_on_the_results": {"notes": ["Another structure of this formula, one from Alexandria in space group P2_1/m, lies 1 meV per atom above the crystal, which counts as a tie, and has nearly the same volume.", "The relaxed crystal is itself among the listed phases, one from OQMD.", "No lower state came from starting with parallel or opposed spins."]}, "run_times": {"relaxation_and_ground_state": ["The learned potential PET-MAD, first guess at the structure, which DFT may not use (8 atoms): 16 s on 4 vCPUs (AMD EPYC).", "r²SCAN single point, 9 runs (8 atoms): from 15 s (120 k-points, light settings) to 31 s (120 k-points, spin-polarised, light settings) on 4 vCPUs (AMD EPYC), summing to 3.7 min.", "r²SCAN single point, 2 runs (16 atoms, 60 k-points, spin-polarised, light settings): 16 s each on 16 vCPUs (AMD EPYC).", "r²SCAN relaxation (8 atoms, 160 k-points, 4 steps): 12 s on 16 vCPUs (AMD EPYC).", "r²SCAN single point with band energies (8 atoms, 200 k-points, bands at 176 k-points): 17 s on 16 vCPUs (AMD EPYC).", "r²SCAN single point with density of states (8 atoms, 90 k-points, 720-point k-mesh for the density of states): 11 s on 16 vCPUs (AMD EPYC).", "r²SCAN+SOC single point with density of states (8 atoms, 90 k-points, 720-point k-mesh for the density of states): 41 s on 16 vCPUs (AMD EPYC).", "Together these used 46 vCPU-minutes."]}}